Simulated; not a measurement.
{"formula": "Cr2NiIr", "space_group": "P4/mmm", "property": "Mössbauer parameters", "of": {"nucleus": "193Ir"}, "method": {"name": "r²SCAN", "program": "dft", "known_error": "These runs use the DFT code's usual PAW data, as the ground state did."}, "notes": ["The hyperfine field rests on the calculated magnetic order, leaves out its orbital and dipolar parts, which can be as large, and isn't given as a value. It has hardly been tested at this nucleus, and may be several times off.", "Spin–orbit coupling is left out, which can move the gradients at and beside Ir. In our tests it moved some heavy elements' by next to nothing, and Bi's in Bi₂Se₃ by over half.", "The gradients are those of the magnetic state, whose order, uneven filling of the orbitals or slight distortion can give a site a gradient or an asymmetry that the structure's symmetry forbids.", "The remaining notes are on the crystal's structure and ground state.", "r²SCAN can give a metal moments that are too large, or that the real one lacks, and can choose the wrong order.", "r²SCAN's large moments on Cr made several metals' volumes over 5% too large in our tests."], "structure": {"cell": {"a": 3.684, "c": 3.705}, "sites": [["Cr", "2e", 0, 0.5, 0.5], ["Ni", "1a", 0, 0, 0], ["Ir", "1c", 0.5, 0.5, 0]], "relaxed_in": "r²SCAN", "starting_structure": "a calculated one from the Alexandria database"}, "values": {"sites": {"Ir": {"isomer_shift_mm_per_s": 1.53, "quadrupole_splitting_mm_per_s": -0.01, "Vzz_1e21_V_per_m2": -0.054, "asymmetry": 0, "Vzz_axis": "along c", "contact_hyperfine_field_T": null}}}, "ground_state": {"method": "r²SCAN", "program": "dft", "energy_above_hull_meV_per_atom": 0, "magnetic_order": "antiferromagnetic"}, "notes_on_the_results": {"notes": ["The parameters are for atoms at rest. Velocities are for the γ ray of 73 keV. The splitting has the sign of eQVzz, for the ground level's tabulated quadrupole moment Q of +751 mb (Stone, IAEA, INDC(NDS)-0833, 2021).", "At Ir the calculation gives a contact hyperfine field of zero.", "By Löwdin's projections in the DFT code, Ir's d orbitals hold 8.01 electrons, and dxy + dx²−y² − (dxz + dyz)/2 − dz² is +0.02, with z along the axis of Vzz. These counts move charge from anions to cations, so they compare only between sites with like neighbours, and to about 0.03 electron. A positive imbalance makes Vzz more positive, but uneven p orbitals, which aren't counted, often outweigh it.", "The isomer shift is against Ir metal, from the density at the nucleus by a straight line that is fitted to the measured shifts of 7 sites. So few sites make the known error itself unsure, and five of them are complex ions, which we calculated in salts of our own choice."]}, "run_times": {"this_property": ["r²SCAN single point with electric field gradients (4 atoms, 18,900 k-points, spin-polarised): 84 s on 16 vCPUs (Intel Xeon).", "r²SCAN single point with electric field gradients on a coarser k-mesh as a check (4 atoms, 7,680 k-points, spin-polarised): 4.8 min on 4 vCPUs (Intel Xeon).", "r²SCAN single point (4 atoms, 4,056 k-points, spin-polarised): 42 s on 16 vCPUs (Intel Xeon).", "Together these used 53 vCPU-minutes."]}}